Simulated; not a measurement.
{"formula": "TiCrB3", "space_group": "Cmcm", "property": "electric field gradients and quadrupole couplings", "method": {"name": "r²SCAN", "program": "dft", "known_error": "In our tests on 74 crystals, none a known magnet or with a U, 83 quadrupole couplings lay typically 10% from the measured ones, but small ones can be far off, and in four salts with nearly degenerate d orbitals Fe's Mössbauer splittings were mostly 1.6 to 3 times too large."}, "notes": ["The gradients are for atoms at rest. Vzz is the tensor's principal value of largest size. A coupling is the size of eQVzz/h, for the isotope's tabulated quadrupole moment Q (Stone, IAEA, INDC(NDS)-0833, 2021). A site's number counts its element's sites in the structure's order.", "The gradients are those of the magnetic state, whose order, uneven filling of the orbitals or slight distortion can give a site a gradient or an asymmetry that the structure's symmetry forbids. Where it makes a site's atoms differ, the largest is given. An NQR line leaves out the hyperfine field of that order, which would split it.", "The remaining notes are on the crystal's structure and ground state.", "r²SCAN puts the magnetic metals Cr, Fe and Co too low in energy beside many of their compounds, so one that has been made can seem unstable, most of all where that element is among its competing phases.", "r²SCAN can give a metal moments that are too large, or that the real one lacks, and can choose the wrong order."], "caution": "Some of these results are doubtful; see the notes after them.", "structure": {"cell": {"a": 3.141, "b": 18.205, "c": 2.987}, "sites": [["Ti", "4c", 0, 0.0724, 0.25], ["Cr", "4c", 0, 0.7946, 0.25], ["B", "4c", 0, 0.3791, 0.25], ["B", "4c", 0, 0.4758, 0.25], ["B", "4c", 0, 0.6723, 0.25]], "relaxed_in": "r²SCAN", "starting_structure": "a calculated one from the Alexandria database"}, "values": {"sites": {"Ti": {"Vzz_1e21_V_per_m2": 1.35, "asymmetry": 0.86, "isotope": "49Ti", "quadrupole_coupling_size_MHz": 8.09, "highest_NQR_line_MHz": 1.6}, "Cr": {"Vzz_1e21_V_per_m2": -2.67, "asymmetry": 0.43, "isotope": "53Cr", "quadrupole_coupling_size_MHz": 9.67, "highest_NQR_line_MHz": 4.99}, "B1": {"Vzz_1e21_V_per_m2": -0.06, "asymmetry": 0.72, "Vzz_axis": "at 35° to its shortest bond (to B)", "isotope": "11B", "quadrupole_coupling_size_MHz": 0.058, "highest_NQR_line_MHz": 0.032}, "B2": {"Vzz_1e21_V_per_m2": 0.2, "asymmetry": 0.67, "Vzz_axis": "along a", "isotope": "11B", "quadrupole_coupling_size_MHz": 0.191, "highest_NQR_line_MHz": 0.103}, "B3": {"Vzz_1e21_V_per_m2": 0.19, "asymmetry": 0.21, "Vzz_axis": "at 74° to its shortest bond (to B)", "isotope": "11B", "quadrupole_coupling_size_MHz": 0.183, "highest_NQR_line_MHz": 0.092}}}, "ground_state": {"method": "r²SCAN", "program": "dft", "energy_above_hull_meV_per_atom": 48, "magnetic_order": "antiferromagnetic"}, "notes_on_the_results": {"notes": ["By Löwdin's projections, B1's p orbital along the axis of Vzz holds 0.87 electrons, and the two across it 0.90 each on average; B2's p orbital along the axis of Vzz holds 0.93 electrons, and the two across it 0.87 each on average; B3's p orbital along the axis of Vzz holds 0.90 electrons, and the two across it 0.89 each on average. These counts move charge from anions to cations, so they compare only between sites with like neighbours, and to about 0.03 electron. In our tests an imbalance of under 0.2 electron followed the gradient poorly.", "At Ti and Cr, a coarser mesh of k-points may change the gradient by up to a quarter, or by 0.04 × 10²¹ V/m² where it is small.", "Where the asymmetry is near 1, Vzz's sign and axis say little.", "The remaining notes are on the crystal's structure and ground state.", "In its magnetic order, a distortion strains the crystal by up to 0.3%, which is averaged out in the structure that is given."]}, "run_times": {"this_property": ["r²SCAN single point with electric field gradients, 2 runs (20 atoms, spin-polarised): 1.7 min (576 k-points) and 4.8 min (1,210 k-points) on 16 vCPUs (AMD EPYC).", "r²SCAN single point (20 atoms, 800 k-points, spin-polarised): 3.0 min on 16 vCPUs (AMD EPYC).", "Together these used 2.5 vCPU-hours."]}}